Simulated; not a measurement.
{"formula": "BaTiO3", "space_group": "Pm-3m", "property": "the elastic constants, and the bulk, shear and Young's moduli", "method": {"name": "small strains, starting from the crystal as relaxed in r²SCAN+D4", "program": "our DFT code", "run_in": "r²SCAN+D4", "as_run": ["Our DFT code strained the relaxed crystal, in r²SCAN+D4."], "in_general": "The cell is strained slightly along each independent direction, its atoms are relaxed, and the elastic constants are read from the stresses, in the ground state's own method and magnetic order. The moduli are Hill's means for a dense polycrystal at 0 K. They say how a perfect crystal gives at first, and nothing of when it yields or breaks. Our DFT code, VASP or ABINIT gives the forces and stresses, and our own scripts fit the constants to them. Outside our DFT code they also relax the atoms, and they correct VASP's stress for its cutoff."}, "notes": ["Our DFT code strained the relaxed crystal, in r²SCAN+D4."], "structure": {"cell": {"a": 3.986}, "sites": [["Ba", "1a", 0, 0, 0], ["Ti", "1b", 0.5, 0.5, 0.5], ["O", "3c", 0, 0.5, 0.5]], "relaxed_in": "r²SCAN+D4", "starting_structure": "a calculated one from the Materials Project"}, "values": {"bulk_modulus_in_GPa": 183, "shear_modulus_in_GPa": 121, "Young's_modulus_in_GPa": 298}, "notes_on_the_results": {"notes": ["Elastic constants in GPa (atoms relaxed under strains of about 1%): C₁₁ = 321, C₁₂ = 114, C₄₄ = 134.", "A polycrystal, by Hill's mean: bulk modulus 183 GPa, shear modulus 121 GPa, Young's modulus 298 GPa, Poisson's ratio 0.23.", "A scan of these strained cells with the program dftd4 found no sharp step in D4."]}, "run_times": {"this_calculation": ["Our DFT code, r²SCAN+D4 relaxation in a fixed cell for the elastic constants, 3 runs (5 atoms, 250 k-points, 1 step): 3 to 4 s each on 4 vCPUs, summing to 11 s.", "dftd4, D4 dispersion coefficients under strain (5 atoms): 1 s on 4 vCPUs (Intel Xeon).", "Together these used 48 vCPU-seconds."]}}